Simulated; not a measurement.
{"formula": "CaBiGaB2O7", "space_group": "Cmm2", "property": "Pockels effect", "method": {"name": "r²SCAN perturbation theory for χ⁽²⁾, the Raman tensors, the Born charges and the vibrations at Γ, in a clamped cell at 0 K and at low optical frequency", "program": "The DFT code, with our own scripts for combining those by Veithen, Gonze and Ghosez's formula", "known_error": "In our tests on ten bulk crystals with gaps over 1.5 eV in r²SCAN, a main entry was typically 16% from the measured one and 0.6 to 1.3 times it, but three or four times off against films of AlN and GaN, and other entries were rougher."}, "notes": ["r is in Voigt's notation, with x, y and z along a, b and c. Symmetry gives the entries that aren't listed, and all change sign in the inverted crystal.", "Each largest value is over all polarisations of the light and directions of the field. The field's sense, which isn't given, is the one that makes r positive, and its parts' signs follow that.", "A field E changes the refractive index n by −n³rE/2.", "Where a cation has a lone pair, as Pb, Bi and Sn can, r²SCAN can greatly overstate the polar distortion, as it did in PbTiO₃ and Sn₂P₂S₆.", "The tests that give the known error had no compound of Bi.", "The values leave out spin–orbit coupling.", "The remaining notes are on the crystal's structure and ground state.", "With spin–orbit coupling a gap in r²SCAN is usually too narrow, so it needn't be nearer the real one than the gap without."], "structure": {"cell": {"a": 10.483, "b": 10.482, "c": 4.794}, "sites": [["Ca", "4e", 0, 0.1622, 0], ["Bi", "4d", 0.3326, 0, 0.0084], ["Ga", "4c", 0.25, 0.25, 0.5054], ["B", "4d", 0.1311, 0, 0.4488], ["B", "4e", 0, 0.3646, 0.5611], ["O", "2a", 0, 0, 0.3476], ["O", "2b", 0, 0.5, 0.6568], ["O", "4d", 0.1448, 0, 0.7445], ["O", "4e", 0, 0.3501, 0.2695], ["O", "8f", 0.1146, 0.3068, 0.7131], ["O", "8f", 0.1923, 0.1141, 0.2986]], "relaxed_in": "r²SCAN", "starting_structure": "a calculated one from the Materials Project"}, "values": {"largest_r_pm_per_V": 5.83, "largest_n3r_pm_per_V": 46.7, "largest_n3r_over_the_permittivity_along_the_field_pm_per_V": 1.74, "of_the_largest_r": {"light_polarised": "at θ = 47° from z and φ = 0° from x", "field": "at θ = 75° from z and φ = 0° from x", "electrons_part_pm_per_V": 0.51, "ions_part_pm_per_V": 5.32, "clamped_permittivity_along_the_field": 30.4, "vibrations_that_give_most": [{"frequency_cm-1": 51, "part_pm_per_V": 3.73, "kinetic_energy": "85% on Bi and 12% on O"}, {"frequency_cm-1": 108, "part_pm_per_V": 0.79, "kinetic_energy": "44% on Bi, 32% on Ga and 20% on O"}]}, "of_the_largest_n3r_over_the_permittivity": {"light_polarised": "at θ = 54° from z and φ = 0° from x", "field": "at θ = 37° from z and φ = 0° from x", "refractive_index": 2.003, "r_pm_per_V": 4.67, "electrons_part_pm_per_V": 0.48, "ions_part_pm_per_V": 4.19, "clamped_permittivity_along_the_field": 21.5, "vibrations_that_give_most": [{"frequency_cm-1": 51, "part_pm_per_V": 2.21, "kinetic_energy": "85% on Bi and 12% on O"}, {"frequency_cm-1": 102, "part_pm_per_V": 1.24, "kinetic_energy": "67% on Bi, 17% on Ca and 11% on O"}]}, "r_pm_per_V": {"r51": -5.64, "r13": -2.68, "r42": 0.89, "r23": 0.64, "r33": -0.2}, "electrons_parts_pm_per_V": {"r51": -0.48, "r13": -0.47, "r42": 0.1, "r23": 0.1, "r33": 0.13}, "ions_parts_pm_per_V": {"r51": -5.16, "r13": -2.21, "r42": 0.79, "r23": 0.53, "r33": -0.33}, "refractive_indices_for_light_polarised": {"along a": 2.007, "along b": 1.928, "along c": 1.995}}, "ground_state": {"method": "r²SCAN", "program": "dft", "energy_above_hull_meV_per_atom": 2, "magnetic_order": "none"}, "notes_on_the_results": {"notes": ["The electrons' response keeps r²SCAN's own gap, which is about 4.2 eV on its k-mesh, though a mesh can miss the band edges. The cell is clamped, as above its acoustic resonances, so the part that a piezoelectric strain adds is left out.", "The product n³r is largest for about the same light and field as r.", "The remaining notes are on the crystal's structure and ground state.", "Without spin–orbit coupling, a wide gap in r²SCAN of an oxide of Bi is typically within about 10% of the measured edge of absorption."]}, "run_times": {"this_property": ["r²SCAN DFPT Raman tensors and χ⁽²⁾ with their ground state (24 atoms, 36 k-points, further k-points of its own for the field's response): 97 s on 16 vCPUs (AMD EPYC).", "r²SCAN DFPT Γ-point phonons, permittivity and Born charges with their ground state (24 atoms, 45 k-points, further k-points of its own for the field's response): 57 s on 16 vCPUs (AMD EPYC).", "Together these used 41 vCPU-minutes."]}}